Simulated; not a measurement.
{"formula": "DyTa7O19", "space_group": "P-6c2", "property": "Bader charges", "method": {"name": "r²SCAN, with Bader's analysis of the density", "program": "our DFT code", "known_error": "In our tests on ten compounds of lanthanides with 4f in the core, our DFT code's charge on the lanthanide was 0.03 to 0.08 e higher than VASP's, and no other element's differed by more."}, "notes": ["Sites are numbered by element in the order of the structure's list, and are given only where an element's atoms differ by 0.05 e or more.", "A Bader charge is not an oxidation state: in a salt it's usually smaller, and in an alloy it also counts how the atoms share the space.", "Our own script averages the atoms' charges, and gives any maximum of the density on a bond between two like atoms of a non-metal or metalloid to those atoms.", "The values leave out spin–orbit coupling.", "The remaining notes are on the crystal's structure and ground state.", "Dy is calculated as trivalent, with its 4f electrons held in the core, so their moment and levels are left out. Its PAW file is pslibrary's, regenerated with an added f projector that was set by agreement with VASP.", "The gap in r²SCAN is usually too narrow, but the 4f levels that are left out, above all Pr's and Tb's, can really lie inside a wide gap, and make the real one narrower still.", "With spin–orbit coupling a gap in r²SCAN is usually too narrow, so it needn't be nearer the real one than the gap without.", "The ground state's values with spin–orbit coupling are our DFT code's without it, plus the changes that VASP finds in r²SCAN, since our DFT code can't add it with our PAW files that hold 4f electrons in the core."], "caution": "The crystal's structure or ground state is in some doubt; see the notes after the results.", "values": {"mean_charges_e": {"Dy": 2.3, "Ta": 3.08, "O": -1.25}, "charges_of_unlike_sites_e": {"O1": -1.3, "O2": -1.26, "O3": -1.18, "O4": -1.3, "O5": -1.23}, "mean_basin_volumes_Å3": {"Dy": 14.5, "Ta": 8.9, "O": 13.1}}, "structure": {"cell": {"a": 6.21, "c": 19.89}, "sites": [["Dy", "2a", 0, 0, 0], ["Ta", "2c", "1/3", "2/3", 0], ["Ta", "12l", 0.0268, 0.3333, 0.1557], ["O", "4g", 0, 0, 0.1309], ["O", "4h", "1/3", "2/3", 0.1663], ["O", "6k", 0.0448, 0.2897, 0.25], ["O", "12l", 0.0963, 0.3776, 0.0558], ["O", "12l", 0.4204, 0.0869, 0.6533]], "relaxed_in": "r²SCAN", "starting_structure": "a calculated one from the Materials Project"}, "ground_state": {"method": "r²SCAN", "program": "our DFT code", "energy_above_hull_meV_per_atom": 0, "magnetic_order_without_4f_moments": "none"}, "notes_on_the_results": {"notes": ["The remaining notes are on the crystal's structure and ground state.", "The ground state's band edges weren't searched for again with spin–orbit coupling, so its gap with that may be too wide."]}, "run_times": {"this_property": ["Our DFT code, r²SCAN single point with Bader charges (54 atoms, 72 k-points): 55 s on 16 vCPUs (Intel Xeon)."]}}